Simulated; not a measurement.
{"material": "amorphous SiO₂/largely crystalline HfO₂ with an oxide layer of 75% V and 25% Sc", "family": "dipole layers between amorphous silica and largely crystalline hafnia", "design": {"dopant": "V", "codopant": "Sc", "share": 25}, "added_cations_1e14_per_cm2": {"Sc": 1.81, "V": 5.44}, "method": "Learned potentials made this structure. NEP89 quenched the two films, and PET-MAD relaxed them, and then, with every mass set to 25 u, melted the middle of the stack at 5000 K, held it at 3200 K for 4.5 ps, cooled it to 1400 K in 9 ps and then to 100 K, and relaxed it. r²SCAN at 500 eV (PAW, Γ point, dipole correction) then relaxed it for up to 12 steps, towards 0.12 eV/Å. Atoms tagged 0 stayed where the potentials put them, and those tagged 2 moved as one body. The undoped stacks' and crystalline oxides' values were calculated beforehand in the DFT code, with the same PAW files. A threshold shift is the vacuum step of a blank, which is the same stack with a layer of HfO₂, less this stack's.", "check_against_measurements": "This method missed its check: for six elements, differences between mean shifts were 0.32 V off, where 0.25 was allowed and predicting no change gives 0.44. That supports a large change's direction, and not its size. The other quantities are unchecked. Measured with Sc alone, in other stacks: −0.05 V for a whole film of its oxide, with fixed charge taken out (Adachi et al., ECS Transactions 11(4), 157, 2007). No measured shift was compared for V.", "limits": "There is no silicon channel, gate metal or fixed charge, and the layer was put at the interface by hand. The potentials have no explicit long-range electrostatics. PET-MAD's energies favour large dipoles more than r²SCAN's do, so it probably exaggerates differences between layers. The slab's free faces can set its gap. The melt's height is fixed by an assumed volume for each oxide, which the added thickness mostly repeats.", "note": "This is one small glass. Its step scatters from glass to glass by 0.6 to 1.2 V, depending on the layer, so only the mean of many is a prediction. A state's shares are as the DFT code divides it among the atoms, and another division would give other shares.", "zero_of_the_shifts": "The blank only adds HfO₂ to HfO₂, which should shift nothing, yet its vacuum step lies 0.26 ± 0.05 V from that of the stack with no layer, for an unknown cause. So the zero of these shifts is unsure by about that much, and those from the blank were mostly more negative than the measured ones. This layer's mean shift is negative from the blank and positive from the stack with no layer, so the calculation doesn't show which way it moves a threshold.", "threshold_shift_of_all_cells_V": {"mean": -0.127, "standard_error": 0.072, "cells": 121, "mean_from_the_stack_with_no_layer": 0.141}, "r2SCAN": {"vacuum_step_hafnia_less_silica_eV": -1.849, "slab_gap_eV": 1.508, "highest_filled_state_shares": {"Si": 0.0, "O": 0.95, "Hf": 0.05, "V": 0.0, "Sc": 0.0}, "lowest_empty_state_shares": {"Si": 0.0, "O": 0.25, "Hf": 0.01, "V": 0.73, "Sc": 0.01}, "threshold_shift_V": 0.888, "largest_force_left_eV_per_angstrom": 0.086, "dopants": {"Sc": {"effective_coordination_number": 4.68, "oxygen_bond_angstrom": 2.048, "share_of_its_oxygens_on_Si": 0.55, "share_of_its_oxygens_on_Hf": 0.27}, "V": {"effective_coordination_number": 3.88, "oxygen_bond_angstrom": 1.723, "share_of_its_oxygens_on_Si": 0.17, "share_of_its_oxygens_on_Hf": 0.62}}, "Si_O_Si_bridges": 45, "oxygens_on_one_Si": 7, "O_O_bonds": 0}, "structure_from_the_learned_potentials": {"cell_angstrom": [10.5, 10.5, 30.0], "elements": "Si O Si O O Si Si O Si O O O O Si O Si O O O O Si O Si O O Si Si Si O O O O Si O O Si O O O Si O O O Si O Si O O O O O O O Si Si O O O O O O O Si Si Si O Si O O Si O O Hf Hf Hf Hf Hf O O O Hf Hf O Hf Hf O O O O O O Hf O O O O O O Hf Hf O Hf O O O O O O Hf O O O Hf O Hf O Hf Hf O O O O O Hf O Hf O O O O O Hf Hf O Hf Hf O O O O O O O O V Sc O O O O Sc O O O O O V O O V O O O O V V O V O O", "tags": "11110010100100000000010111100001010100101010001010110011000111111111001122212222211122112112121211111212111212122212112122121212122112212111212211111111111111111111111111", "positions_angstrom": [[7.564, 4.933, 9.191], [3.54, 1.367, 15.229], [1.038, 1.394, 12.194], [1.347, 10.407, 12.835], [0.617, 8.298, 5.924], [5.634, 7.336, 8.604], [7.99, 4.703, 14.057], [6.863, 6.361, 9.054], [0.129, 9.241, 13.472], [8.092, 10.269, 8.0], [0.619, 5.64, 6.06], [5.059, 7.673, 10.133], [3.835, 1.949, 5.434], [0.667, 4.243, 6.89], [4.625, 6.351, 7.778], [8.202, 0.136, 6.406], [4.425, 3.103, 7.675], [7.179, 9.641, 5.594], [0.771, 4.534, 8.488], [8.822, 2.155, 8.634], [4.677, 1.736, 8.513], [6.981, 3.986, 10.394], [8.435, 2.931, 7.267], [2.219, 8.882, 10.034], [5.081, 2.725, 11.931], [6.057, 3.981, 11.734], [3.95, 1.69, 11.385], [1.352, 7.004, 6.52], [7.817, 1.752, 6.283], [5.42, 7.312, 5.432], [9.778, 3.491, 6.568], [0.891, 6.301, 10.589], [3.579, 0.453, 6.076], [7.498, 6.226, 14.288], [2.006, 3.444, 6.457], [4.845, 6.908, 11.576], [9.753, 10.49, 5.925], [1.272, 7.04, 8.153], [5.21, 5.352, 11.604], [5.799, 8.831, 5.998], [2.463, 2.087, 11.908], [2.869, 7.014, 5.971], [0.364, 2.546, 13.153], [7.788, 0.97, 9.049], [6.238, 1.427, 8.837], [0.658, 9.84, 6.422], [9.081, 5.366, 9.515], [2.009, 0.063, 5.867], [0.093, 3.922, 11.034], [0.725, 9.852, 8.031], [8.167, 0.291, 10.464], [9.425, 9.535, 12.411], [3.978, 0.544, 7.655], [3.627, 3.347, 6.279], [1.619, 6.598, 12.018], [10.102, 8.849, 9.976], [5.976, 8.555, 7.591], [4.214, 4.76, 5.68], [7.401, 4.099, 7.79], [5.529, 7.659, 12.852], [1.165, 8.037, 12.64], [3.826, 1.989, 9.817], [0.232, 4.091, 12.643], [0.114, 5.043, 9.862], [9.593, 10.11, 10.895], [6.95, 3.961, 13.084], [0.984, 8.578, 9.072], [9.437, 4.722, 13.367], [4.566, 9.791, 5.516], [4.319, 6.324, 6.176], [0.117, 0.915, 10.937], [3.22, 7.006, 11.851], [6.864, 4.334, 23.036], [9.452, 2.581, 24.135], [4.201, 9.583, 24.127], [7.899, 5.371, 19.656], [9.454, 9.58, 24.132], [8.305, 0.834, 24.56], [5.455, 6.082, 22.551], [2.733, 6.083, 22.747], [1.618, 4.334, 23.038], [0.522, 5.958, 20.338], [3.908, 8.116, 20.988], [0.24, 2.666, 20.438], [9.451, 6.08, 24.134], [5.495, 4.336, 24.511], [6.633, 4.36, 20.852], [1.498, 4.229, 20.968], [0.245, 7.836, 24.501], [8.152, 4.012, 15.532], [2.026, 8.282, 15.762], [1.618, 7.834, 23.031], [6.741, 0.767, 20.746], [8.303, 4.334, 24.562], [2.01, 0.179, 16.906], [0.244, 4.329, 24.508], [4.123, 1.688, 17.821], [1.796, 2.309, 19.094], [0.079, 0.594, 16.522], [5.611, 8.003, 17.489], [9.3, 1.854, 19.446], [6.867, 7.829, 23.032], [1.004, 7.92, 20.96], [2.731, 2.586, 22.751], [1.106, 0.739, 20.97], [2.503, 6.071, 19.639], [10.201, 7.786, 17.213], [0.206, 2.576, 22.552], [2.861, 0.365, 18.899], [7.985, 6.08, 22.741], [9.257, 9.565, 20.151], [5.452, 2.592, 22.551], [6.868, 0.834, 23.033], [2.73, 9.584, 22.739], [7.782, 0.838, 18.871], [5.494, 0.835, 24.499], [5.4, 9.392, 20.447], [8.721, 8.342, 18.439], [8.305, 7.826, 24.56], [9.143, 10.238, 17.648], [7.98, 2.585, 22.746], [3.054, 7.837, 24.558], [1.212, 9.638, 19.103], [4.201, 2.585, 24.137], [6.557, 7.764, 20.882], [1.615, 0.833, 23.033], [4.137, 4.028, 19.975], [3.054, 0.832, 24.558], [8.213, 4.292, 17.981], [0.203, 9.585, 22.547], [5.495, 7.834, 24.504], [2.523, 4.179, 18.753], [5.385, 2.544, 20.419], [3.054, 4.337, 24.568], [4.203, 6.084, 24.137], [4.373, 6.328, 20.548], [5.454, 9.579, 22.544], [9.45, 4.451, 20.526], [4.142, 0.911, 20.407], [6.506, 2.488, 18.683], [0.21, 6.079, 22.554], [5.176, 6.793, 15.732], [0.245, 0.829, 24.506], [7.977, 9.581, 22.75], [6.215, 7.394, 14.553], [2.891, 9.273, 11.85], [4.238, 0.155, 11.66], [5.012, 6.604, 18.728], [2.981, 3.835, 16.783], [5.626, 3.278, 16.194], [10.075, 4.328, 16.792], [3.438, 9.425, 13.953], [4.255, 9.369, 18.722], [9.285, 6.879, 19.749], [7.396, 6.979, 17.922], [4.518, 9.422, 16.277], [0.551, 7.405, 15.778], [0.575, 4.777, 18.51], [1.408, 5.231, 12.884], [3.155, 9.855, 15.499], [10.102, 7.914, 14.439], [0.047, 2.52, 16.453], [10.47, 10.29, 14.784], [6.826, 9.435, 18.636], [7.188, 3.169, 16.954], [0.385, 9.556, 20.586], [6.865, 8.607, 15.438], [4.006, 2.507, 16.38], [7.81, 1.671, 16.78], [0.621, 5.712, 15.76]]}, "structure_after_r2SCAN": {"cell_angstrom": [10.5, 10.5, 30.0], "elements": "Si O Si O O Si Si O Si O O O O Si O Si O O O O Si O Si O O Si Si Si O O O O Si O O Si O O O Si O O O Si O Si O O O O O O O Si Si O O O O O O O Si Si Si O Si O O Si O O Hf Hf Hf Hf Hf O O O Hf Hf O Hf Hf O O O O O O Hf O O O O O O Hf Hf O Hf O O O O O O Hf O O O Hf O Hf O Hf Hf O O O O O Hf O Hf O O O O O Hf Hf O Hf Hf O O O O O O O O V Sc O O O O Sc O O O O O V O O V O O O O V V O V O O", "tags": "11110010100100000000010111100001010100101010001010110011000111111111001122212222211122112112121211111212111212122212112122121212122112212111212211111111111111111111111111", "positions_angstrom": [[7.545, 4.919, 9.191], [3.453, 0.963, 15.119], [1.046, 1.243, 12.207], [1.324, 10.263, 12.863], [0.617, 8.298, 5.924], [5.634, 7.336, 8.604], [7.978, 4.487, 14.008], [6.863, 6.361, 9.054], [0.092, 9.023, 13.402], [8.092, 10.269, 8.0], [0.619, 5.64, 6.06], [5.035, 7.625, 10.132], [3.835, 1.949, 5.434], [0.667, 4.243, 6.89], [4.625, 6.351, 7.778], [8.202, 0.136, 6.406], [4.425, 3.103, 7.675], [7.179, 9.641, 5.594], [0.771, 4.534, 8.488], [8.822, 2.155, 8.634], [4.677, 1.736, 8.513], [6.95, 3.934, 10.352], [8.435, 2.931, 7.267], [2.182, 8.83, 10.014], [5.081, 2.593, 11.9], [6.013, 3.874, 11.672], [3.946, 1.568, 11.363], [1.352, 7.004, 6.52], [7.817, 1.752, 6.283], [5.42, 7.312, 5.432], [9.778, 3.491, 6.568], [0.868, 6.205, 10.582], [3.579, 0.453, 6.076], [7.544, 6.01, 14.332], [2.006, 3.444, 6.457], [4.826, 6.782, 11.528], [9.753, 10.49, 5.925], [1.272, 7.04, 8.153], [5.116, 5.212, 11.523], [5.799, 8.831, 5.998], [2.469, 1.935, 11.924], [2.869, 7.014, 5.971], [0.38, 2.416, 13.143], [7.788, 0.97, 9.049], [6.238, 1.427, 8.837], [0.658, 9.84, 6.422], [9.06, 5.312, 9.556], [2.009, 0.063, 5.867], [0.101, 3.796, 11.0], [0.725, 9.852, 8.031], [8.165, 0.264, 10.456], [9.395, 9.384, 12.357], [3.978, 0.544, 7.655], [3.627, 3.347, 6.279], [1.62, 6.466, 11.987], [10.061, 8.772, 9.92], [5.976, 8.555, 7.591], [4.214, 4.76, 5.68], [7.401, 4.099, 7.79], [5.575, 7.459, 12.808], [1.159, 7.906, 12.59], [3.802, 1.933, 9.811], [0.239, 3.947, 12.608], [0.09, 4.957, 9.867], [9.567, 10.018, 10.863], [6.905, 3.852, 13.013], [0.959, 8.547, 9.036], [9.418, 4.536, 13.312], [4.566, 9.791, 5.516], [4.319, 6.324, 6.176], [0.126, 0.786, 10.944], [3.206, 6.895, 11.813], [6.778, 3.847, 22.897], [9.365, 2.094, 23.996], [4.115, 9.096, 23.989], [7.803, 4.942, 19.547], [9.367, 9.093, 23.993], [8.218, 0.347, 24.421], [5.369, 5.594, 22.413], [2.647, 5.596, 22.608], [1.531, 3.847, 22.9], [0.433, 5.49, 20.192], [3.861, 7.595, 20.891], [0.121, 2.188, 20.311], [9.364, 5.592, 23.995], [5.409, 3.849, 24.372], [6.533, 3.882, 20.716], [1.402, 3.738, 20.822], [0.158, 7.348, 24.362], [8.093, 3.668, 15.423], [1.969, 7.877, 15.644], [1.531, 7.347, 22.892], [6.645, 0.313, 20.608], [8.217, 3.847, 24.424], [1.966, -0.221, 16.805], [0.158, 3.842, 24.37], [4.035, 1.26, 17.717], [1.651, 1.821, 18.95], [0.014, 0.19, 16.529], [5.491, 7.556, 17.404], [9.174, 1.365, 19.345], [6.78, 7.341, 22.894], [0.946, 7.45, 20.803], [2.644, 2.098, 22.612], [1.03, 0.255, 20.836], [2.413, 5.581, 19.507], [10.101, 7.404, 17.05], [0.12, 2.089, 22.414], [2.777, -0.093, 18.787], [7.899, 5.592, 22.602], [9.182, 9.066, 20.044], [5.366, 2.104, 22.412], [6.782, 0.346, 22.894], [2.644, 9.097, 22.6], [7.651, 0.398, 18.707], [5.407, 0.348, 24.361], [5.318, 8.899, 20.326], [8.618, 7.897, 18.297], [8.218, 7.339, 24.421], [9.009, 9.807, 17.545], [7.894, 2.098, 22.607], [2.968, 7.35, 24.419], [1.072, 9.216, 18.92], [4.115, 2.098, 23.998], [6.533, 7.296, 20.746], [1.529, 0.346, 22.894], [4.023, 3.525, 19.856], [2.968, 0.345, 24.42], [8.115, 3.867, 17.876], [0.117, 9.098, 22.408], [5.409, 7.347, 24.365], [2.413, 3.68, 18.631], [5.303, 2.071, 20.278], [2.967, 3.85, 24.429], [4.116, 5.597, 23.998], [4.263, 5.804, 20.424], [5.367, 9.092, 22.405], [9.348, 3.999, 20.395], [4.057, 0.435, 20.287], [6.411, 2.058, 18.529], [0.124, 5.592, 22.415], [5.131, 6.48, 15.606], [0.158, 0.341, 24.368], [7.891, 9.094, 22.612], [6.218, 7.147, 14.495], [2.878, 9.163, 11.808], [4.243, 0.035, 11.628], [4.946, 6.116, 18.631], [2.873, 3.388, 16.656], [5.557, 2.841, 16.06], [9.978, 3.926, 16.674], [3.426, 9.067, 13.861], [4.125, 8.87, 18.633], [9.221, 6.415, 19.567], [7.293, 6.555, 17.767], [4.435, 9.039, 16.208], [0.467, 7.022, 15.624], [0.484, 4.322, 18.384], [1.407, 5.1, 12.852], [3.074, 9.431, 15.414], [10.061, 7.602, 14.292], [-0.062, 2.104, 16.425], [10.411, 9.95, 14.777], [6.707, 8.988, 18.53], [7.117, 2.757, 16.806], [0.307, 9.077, 20.441], [6.824, 8.35, 15.409], [3.926, 2.083, 16.266], [7.745, 1.263, 16.623], [0.506, 5.332, 15.616]]}, "run_times": ["melt and quench of 2 cells with the learned potential PET-MAD, 64 runs (170 atoms): 3,135 to 6,532 s each on 4 vCPUs (AMD EPYC).", "r²SCAN relaxation, 127 runs (170 atoms): 95 to 1,466 s each on 16 vCPUs (AMD EPYC, Intel Xeon).", "HSE06 single point, 4 runs (170 atoms): 606 to 835 s each on 16 vCPUs (AMD EPYC)."]}